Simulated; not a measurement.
{"formula": "Y3InO6", "space_group": "R-3", "property": "doping limits", "method": {"name": "r²SCAN supercells of the charged native defects, at one k-point, corrected for their size, and set against HSE06's band edges", "program": "VASP 6.6.1, with our DFT code for the band edges and the permittivity, and pydefect 0.10.1 for the correction", "known_error": "Where two crystals' limits differed by 0.75 eV or more, the one with the lower value had reached the higher measured carrier density in 26 of 26 p-type pairs, mostly against three oxides, and 36 of 47 n-type ones, and in wide gaps the limits can be too hopeful by 0.7 eV or more."}, "notes": ["The limits are from vacancies of Y, In and O; interstitial Y, In and O; the antisites O on Y, O on In, Y on O, In on O and In on Y. Net charges are in brackets, with any spin. With its electrons paired, each is taken at its usual charges, or, if it has none, at growing charges of both signs, up to one that is too great for it, and beyond 4 only as far as its ions' full charges lead. Unpaired electrons are tried where one of those states has a level for them. A listed state needn't be the defect's stable one anywhere in the gap, and at a high charge may include carriers that the host traps beside it. The supercell has 60 atoms, and its images lie 9.5 Å apart. There, at one mean-value k-point, away from Γ, VASP relaxed 104 defect structures with PBEsol, and then, with r²SCAN, each defect's best at each charge that it held. A relaxation stops, often at its first step in the second functional, once it is predicted to gain under 4 meV more in the first or 8 meV in the second, and that gain is counted. One that runs out of steps may have up to 50 meV left. The size correction (after Kumagai and Oba) uses a static permittivity of 10.5 to 12.1 by axis.", "A limit is the Fermi level at which the first of these native defects costs nothing, and says nothing of whether a dopant dissolves or is shallow.", "The remaining notes are on the crystal's structure and ground state.", "The gap in r²SCAN is typically 20 to 30% too narrow, by our tests."], "caution": "Some of these results are doubtful; see the notes after them.", "values": {"host_band_gap_eV": 5.2, "p_type_limit_above_valence_band_eV": 0.67, "n_type_limit_below_conduction_band_eV": 0.83, "growth_for_these_limits": "the best for each doping"}, "structure": {"cell": {"a": 9.52, "c": 11.063}, "sites": [["Y", "18f", 0.0407, 0.2665, 0.2065], ["In", "3a", 0, 0, 0], ["In", "3b", 0, 0, 0.5], ["O", "18f", 0.0267, 0.2136, 0.4028], ["O", "18f", 0.028, 0.1872, 0.8752]], "relaxed_in": "r²SCAN", "starting_structure": "a calculated one from the Alexandria database"}, "ground_state": {"method": "r²SCAN", "program": "our DFT code", "energy_above_hull_meV_per_atom": 9, "magnetic_order": "none"}, "notes_on_the_results": {"notes": ["Aligned by the mean electrostatic potential, HSE06's valence-band top lies 0.73 eV below r²SCAN's, and its conduction-band bottom 0.24 eV above r²SCAN's, whose gap is 4.23 eV with the supercell's settings. The chemical potentials are bounded by the crystal's competing phases, calculated in our DFT code with r²SCAN at 0 K, and by O₂ at 1000 K and 1 bar, with free energies from CODATA and the NIST-JANAF tables. Any lower form of its own formula is ignored. These energies put the crystal 9 meV per atom above its competing phases of other formulas, which is within the functional's error, so it is taken as level with them, which narrows the chemical potentials' range or fixes them.", "p-type limit: 0.67 eV, counted from the valence-band top into the gap. With the Fermi level there, interstitial In (3+) and the O vacancy (2+) cost nothing. This is with chemical potentials, counted from the elements at 0 K, of −8.03 eV for Y, −2.98 eV for In and −1.10 eV for O, in equilibrium with O₂ gas at 1000 K and 1 bar, solid In₂O₃ from the Materials Project and solid Y₂O₃ from the Materials Project.", "In that growth, with the Fermi level at the valence-band top, the formation energies, in the order in which the donors would pin it, are −2.01 eV for interstitial In (3+), −1.34 eV for the O vacancy (2+), −0.96 eV for interstitial Y (3+), −1.23 eV for In on O (5+), −0.32 eV for Y on O (5+), 0.26 eV for In on O (4+, spin 1/2), 1.12 eV for In on O (3+), 1.54 eV for Y on O (4+, spin 1/2), 1.58 eV for interstitial In (2+, spin 1/2), 2.11 eV for interstitial Y (2+, spin 1/2), 3.58 eV for Y on O (3+), 1.44 eV for the O vacancy (+, spin 1/2), 4.23 eV for In on O (2+, spin 1/2), 6.06 eV for O on Y (2+, spin 1/2), 8.13 eV for Y on O (2+, spin 1/2), 4.64 eV for interstitial In (+), 5.84 eV for O on Y (+, spin 1), 6.04 eV for O on In (+, spin 1), 7.26 eV for In on O (+) and 12.15 eV for Y on O (+, spin 1). Where a defect costs more at a greater charge, by these energies it never takes that charge with the Fermi level in the gap. Interstitial In (3+) has 6 O at 2.13 to 2.25 Å.", "n-type limit: 0.83 eV, counted from the conduction-band bottom into the gap. With the Fermi level there, interstitial O (2−) costs nothing. This is with chemical potentials, counted from the elements at 0 K, of −5.05 eV for Y, 0.00 eV for In and −3.08 eV for O, in equilibrium with elemental In, solid In₂O₃ from the Materials Project and solid Y₂O₃ from the Materials Project.", "In that growth, with the Fermi level at the conduction-band bottom, the formation energies, in the order in which the acceptors would pin it, are −1.67 eV for interstitial O (2−), −1.65 eV for the Y vacancy (3−), −1.56 eV for the In vacancy (3−), −1.71 eV for O on In (5−), −0.46 eV for In on Y (2−), −1.04 eV for O on Y (5−), 0.48 eV for O on In (4−, spin 1/2), 0.75 eV for O on Y (4−, spin 1/2), 0.21 eV for In on Y (−, spin 1/2), 1.99 eV for O on Y (3−), 2.04 eV for O on In (3−), 1.66 eV for the Y vacancy (2−, spin 1/2), 2.01 eV for the In vacancy (2−, spin 1/2), 1.42 eV for interstitial O (−, spin 1/2), 5.56 eV for In on O (3−), 4.60 eV for In on O (2−, spin 1/2), 4.94 eV for O on In (2−, spin 1/2), 4.97 eV for O on Y (2−, spin 1/2), 4.80 eV for In on O (−), 8.10 eV for O on Y (−), 8.27 eV for O on In (−) and 10.60 eV for Y on O (−). Where a defect costs more at a greater charge, by these energies it never takes that charge with the Fermi level in the gap. Interstitial O (2−) has 1 In at 2.20 Å, 3 Y at 2.26 Å and 4 O at 2.60 to 2.69 Å.", "HSE06 often falls short in a gap this wide. DD-RSH-CAM, a hybrid whose exact exchange follows the crystal's screening in r²SCAN, puts the band edges 6.6 eV apart, by our DFT code and without spin–orbit coupling. In oxides that is often 0.5 eV or more too wide. With its edges in place of HSE06's, the same defects would give a p-type limit of 1.68 eV and an n-type limit of 1.20 eV. In our tests on four oxides and nitrides, published n-type limits lay within about 0.2 eV of DD-RSH-CAM's, and three p-type ones between the two hybrids'.", "O on Y (3+), O on In (3+) and O on In (2+) are left out, since each doesn't hold that charge here, and takes electrons from the valence band or from distant atoms. Y on O (3−) and Y on O (2−) are left out, since each doesn't hold that charge here, and gives electrons to the conduction band or to distant atoms. Whether a defect holds a charge was tested only in PBEsol or r²SCAN, so a state that is left out might be held with the Fermi level between r²SCAN's band edge and HSE06's. The p-type limit lies beyond r²SCAN's own band edge, so such a state could pin the Fermi level sooner. A hole or an electron in a wide orbital that is made of a band's own states is taken to move with that band's edge from r²SCAN to HSE06. The formation energies above include that change, which is 0.73 eV for O on Y (2+, spin 1/2).", "The remaining notes are on the crystal's structure and ground state.", "Learned potentials relaxed some other structures of this formula and put them higher, and DFT didn't calculate them, so one may still be lower."]}, "run_times": {"this_property": ["Our DFT code, r²SCAN single point (20 atoms, 32 k-points): 5 s on 4 vCPUs (AMD EPYC 9R45).", "Our DFT code, HSE06 single point with band energies (20 atoms, 3×3×3 k-mesh, bands at 2 k-points): 82 s on 16 vCPUs (AMD EPYC).", "Our DFT code, r²SCAN single point with band energies (20 atoms, 81 k-points, bands at 4 k-points): 15 s on 4 vCPUs (Intel Xeon Platinum 8259CL).", "Our DFT code, r²SCAN DFPT Γ-point phonons, permittivity and Born charges with their ground state (20 atoms, 32 k-points, further k-points of its own for the field's response): 24 s on 16 vCPUs (AMD EPYC).", "pydefect, finite-size charge corrections, 150 runs: 2 to 3 s each on 4 vCPUs (Intel Xeon), summing to 5.0 min.", "Our DFT code, r²SCAN DFPT permittivity and Born charges with their ground state (20 atoms, 32 k-points, further k-points of its own for the field's response): 38 s on 4 vCPUs (Intel Xeon 6975P-C).", "Our DFT code, RPA@r²SCAN dielectric matrix at one q-point with its ground state (20 atoms, 4 k-points, 1,208 empty bands, 150 eV screening cutoff): 20 s on 16 vCPUs (AMD EPYC).", "Our DFT code, DD-RSH-CAM single point (20 atoms, 3×3×3 k-mesh): 29 s on 16 vCPUs (AMD EPYC).", "Our DFT code, DD-RSH-CAM's screened stand-in single point with band energies (20 atoms, 3×3×3 k-mesh, bands at 2 k-points): 50 s on 16 vCPUs (AMD EPYC).", "Its runs, timed or not, include those on the perfect crystal, and any on an element, but not those behind its hull of competing phases."]}}